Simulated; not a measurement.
{"formula": "SrP2", "space_group": "P2_1/c", "property": "point defect", "of": {"defect": "S on P's site", "site": ["P", "4e", 0.2912, 0.6319, 0.9345]}, "method": {"name": "HSE06 supercell at one k-point, with the atoms held where r²SCAN left them after a search in PBEsol, and corrected for its size", "program": "VASP 6.6.1, with our DFT code for the band gap and the permittivities, and pydefect 0.10.1 for the correction", "known_error": "Twenty donors' levels were 0.13 eV from measured ones on average, but the eight deeper than 0.1 eV were 0.3 off and the worst 1.2."}, "notes": ["Only the nearest neighbours are listed, so longer bonds may be left out."], "caution": "Some of these results are doubtful; see the notes after them.", "structure": {"cell": {"a": 6.152, "b": 11.947, "c": 7.499, "beta": 126.8}, "sites": [["Sr", "2a", 0, 0, 0], ["Sr", "4e", 0.2907, 0.1667, 0.6869], ["P", "4e", 0.1609, 0.6932, 0.3326], ["P", "4e", 0.2912, 0.6319, 0.9345], ["P", "4e", 0.4309, 0.6017, 0.2831]], "relaxed_in": "r²SCAN", "starting_structure": "a calculated one from the Materials Project"}, "values": {"host_band_gap_eV": 1.45, "stable_charges": null, "transition_levels": [{"charges": "+1/-1", "above_valence_band_eV": null, "below_conduction_band_eV": null}]}, "ground_state": {"method": "r²SCAN", "program": "our DFT code", "energy_above_hull_meV_per_atom": 0, "magnetic_order": "none"}, "notes_on_the_results": {"notes": ["Charges from +1 to −1 were calculated, in a supercell of 54 atoms whose images lie 9.9 Å apart. There, at one mean-value k-point, away from Γ, VASP relaxed eleven defect structures with PBEsol, and then, with r²SCAN, the best at each charge that the defect held. A relaxation stops, often at its first step in the second functional, once it is predicted to gain under 4 meV more in the first or 8 meV in the second, and that gain is counted. One that runs out of steps may have up to 50 meV left. The size correction (after Kumagai and Oba) uses a static permittivity of 13.2 to 17.2 by axis. Of three sites it is on the one that is lowest at a charge of +1, by 0.10 and 0.16 eV in PBEsol. Its other charges were started only there, and on another site its levels may differ.", "VASP then ran HSE06 on two of the defect's structures and on the perfect cell, with the atoms held. Those are the states that were stable in r²SCAN or might become so, and the hybrid hasn't tested any other charge. The valence-band top is the perfect cell's highest level, moved by r²SCAN's step from its k-point to the true top, and the gap of 1.5 eV is HSE06's by our DFT code.", "As the Fermi level rises through the gap, the defect's charge seems to go from +1 to −1. (+1/−1) isn't settled: at a charge of 0, its hole might trap itself in so polar a crystal, and no distortion that would trap it was calculated. Whatever that state's energy, the charges +1 and −1 cross 0.70 eV above the valence-band top and 0.75 eV below the conduction-band bottom, so the acceptor level is at least that deep. The charge of +1 may not be stable at all, since the state at a charge of 0 may lie lower.", "Counting from the valence-band top, the study from r²SCAN's energies, in the same gap, has (+1/−1) unsettled at 0.71 eV. Not all of that study's levels are settled.", "At a charge of +1, it has 2 P at 2.19 to 2.27 Å, where P had 2 P at 2.21 to 2.24 Å. At a charge of −1, it has 1 P at 2.15 Å, where P had 2 P at 2.21 to 2.24 Å (of which 1 P is now 3.32 Å away), and lies 0.4 Å off the site, and one P atom has moved 0.8 Å away from the defect's site.", "The remaining notes are on the crystal's structure and ground state.", "At its size, the gap in r²SCAN is typically 20 to 40% too narrow, by our tests, and can be under half the real one."]}, "run_times": {"this_property": ["Our DFT code, r²SCAN single point (18 atoms, 20 k-points): 11 s on 4 vCPUs (AMD EPYC).", "Our DFT code, HSE06 single point with band energies (18 atoms, 40 k-points, bands at 5 k-points): 1.8 min on 32 vCPUs (AMD EPYC).", "Our DFT code, r²SCAN single point with band energies (18 atoms, 48 k-points, bands at 4 k-points): 16 s on 4 vCPUs (AMD EPYC).", "Our DFT code, r²SCAN DFPT Γ-point phonons, permittivity and Born charges with their ground state (18 atoms, 60 k-points, further k-points of its own for the field's response): 1.9 min on 16 vCPUs (AMD EPYC).", "pydefect, finite-size charge corrections, 12 runs: 2 to 3 s each on 4 vCPUs, summing to 26 s.", "Its runs, timed or not, include those on the perfect crystal, and the semilocal search for the defect's structures."]}}